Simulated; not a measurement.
{"formula": "Ca8Mg2Ag", "space_group": "C2/m", "property": "plasma frequency and Fermi velocity", "method": {"name": "r²SCAN", "program": "The DFT code and BoltzTraP2 26.3.1", "known_error": "In our tests on 28 metals, its plasma frequencies missed the measured ones by 13% in the median and were mostly too high, most of all in the magnets Fe and FeSn, at 1.7 and 2.6 times the measured."}, "notes": ["BoltzTraP2 interpolated the bands from 10298 irreducible k-points. The sums over the Fermi surface are at 300 K, without spin–orbit coupling. The plasma frequency is Drude's, unscreened. All electrons are taken to have one mean free path λ, which isn't calculated. Correlations that make electrons heavier are left out."], "values": {"plasma_frequency_eV": 3.23, "rms_fermi_velocity_1e5_m_per_s": 3.57, "resistivity_times_mean_free_path_1e-16_ohm_m2": 18.7, "lowest_plasma_frequency_eV": 3.1, "highest_plasma_frequency_eV": 3.37, "resistivity_times_mean_free_path_along_best_axis_1e-16_ohm_m2": 18.0, "resistivity_times_mean_free_path_along_worst_axis_1e-16_ohm_m2": 19.1}, "structure": {"cell": {"a": 19.272, "b": 5.72, "c": 7.444, "beta": 108.08}, "sites": [["Ca", "4i", 0.0952, 0, 0.4321], ["Ca", "4i", 0.1509, 0, 0.9562], ["Ca", "4i", 0.2965, 0, 0.7144], ["Ca", "4i", 0.4821, 0, 0.2206], ["Mg", "4i", 0.3178, 0, 0.2848], ["Ag", "2a", 0, 0, 0]], "relaxed_in": "r²SCAN", "starting_structure": "a calculated one from the Alexandria database"}, "ground_state": {"method": "r²SCAN", "program": "dft", "energy_above_hull_meV_per_atom": 50, "magnetic_order": "none"}, "notes_on_the_results": {"notes": ["The plasma frequency is 3.37 eV at 17° from [10−1], 3.21 at 33° from [101] and 3.10 along b, with a root mean square of 3.23. On their own k-mesh, these sums have 1.11 states per eV and atom at the Fermi level.", "The resistivity times λ is 18.0 × 10⁻¹⁶ Ω m² at 6° from [10−1], 19.0 along b and 19.1 at 24° from the normal to the ab plane, with a harmonic mean of 18.7."]}, "run_times": {"this_property": ["r²SCAN single point with band energies, 17 runs (11 atoms, 144 k-points): from 14 s (bands at 58 k-points) to 69 s (bands at 1,716 k-points) on 16 vCPUs (AMD EPYC), summing to 12 min.", "BoltzTraP2, band interpolation and Boltzmann transport, 4 runs (11 atoms, 9 bands): from 2 s (58 irreducible k-points) to 8 s (1,214 irreducible k-points) on 4 vCPUs (AMD EPYC), summing to 15 s.", "BoltzTraP2, band interpolation and Boltzmann transport, 2 runs (11 atoms, 9 bands): 28 s (3,302 irreducible k-points) and 5.7 min (10,298 irreducible k-points) on 32 vCPUs (AMD EPYC).", "Together these used 6.4 vCPU-hours."]}}